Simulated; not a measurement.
{"material": "amorphous Ni₄₄P₂₅Pt₁₆Au₁₅", "nominal_atomic_percent": {"Au": 15.0, "Ni": 44.0, "P": 25.0, "Pt": 16.0}, "how_its_cells_were_made": "The learned potential PET-MAD-S 1.6 cooled 6 melts of about 100 atoms (starting temperature 1600 to 1800 K) at 18 to 20 K/ps, with its pressure corrected to DFT's, to 45% of their starting temperature, and then to 300 K in a few ps. VASP, in r²SCAN at one k-point, without spin, then relaxed each glass's atoms and volume at 0 K. So fast a quench leaves more disorder than a real glass has, and the composition may really crystallise or unmix.", "cell": "Number 6 of 6. One cell's values scatter about the glass's.", "atoms_in_the_cell": {"Au": 15, "Ni": 44, "P": 25, "Pt": 16}, "structure": {"method": "A learned potential's quench, relaxed in r²SCAN by VASP.", "cubic_cell_side_angstrom": 10.995, "positions_angstrom": {"Au": [[4.69, 6.97, 4.95], [5.17, 9.48, 3.98], [4.5, 7.08, 8.41], [5.59, 7.22, 2.02], [2.06, 7.37, 4.21], [6.66, 5.75, 9.54], [6.25, 5.61, 6.77], [8.5, 4.18, 6.01], [6.19, 8.71, 6.57], [8.29, 7.34, 7.9], [6.44, 5.09, 3.89], [3.66, 5.46, 2.74], [2.96, 8.56, 6.66], [2.77, 5.73, 6.59], [4.32, 3.9, 5.19]], "Ni": [[4.38, 10.64, 6.18], [10.17, 0.68, 6.21], [10.7, 0.44, 0.59], [1.89, 4.66, 4.35], [8.81, 9.44, 6.39], [3.25, 1.43, 0.06], [5.61, 3.38, 9.86], [0.23, 3.65, 9.84], [8.05, 8.12, 2.47], [7.39, 0.12, 5.2], [10.63, 3.05, 7.29], [2.59, 7.55, 1.5], [6.67, 2.53, 4.86], [4.65, 1.2, 8.88], [1.63, 1.34, 2.01], [1.03, 0.31, 4.58], [5.92, 3.11, 7.38], [6.79, 10.85, 7.92], [4.25, 8.26, 10.79], [0.87, 5.75, 0.41], [10.2, 1.42, 2.96], [3.6, 1.9, 6.68], [8.14, 1.79, 7.15], [4.15, 0.48, 2.48], [8.44, 10.43, 1.3], [6.1, 9.71, 1.23], [4.53, 9.76, 8.57], [10.89, 9.77, 8.09], [1.91, 10.91, 7.3], [10.84, 5.07, 3.08], [2.24, 8.7, 9.18], [2.11, 2.0, 8.73], [9.27, 9.81, 9.99], [10.83, 2.92, 4.81], [8.09, 1.05, 9.9], [10.55, 3.21, 1.21], [6.06, 3.79, 1.72], [7.66, 1.25, 2.87], [2.28, 2.34, 4.62], [8.07, 3.39, 0.09], [2.09, 3.66, 0.82], [10.31, 7.36, 3.87], [2.45, 9.78, 3.17], [3.61, 2.9, 2.66]], "P": [[1.11, 3.25, 2.92], [0.3, 9.0, 10.04], [9.8, 4.91, 0.02], [9.97, 7.56, 6.11], [8.98, 10.87, 8.01], [5.84, 1.18, 6.42], [3.97, 9.38, 1.63], [8.87, 1.82, 4.77], [3.23, 0.39, 4.51], [0.43, 10.56, 2.6], [1.19, 1.82, 6.47], [6.02, 10.78, 9.97], [8.14, 8.38, 0.36], [1.1, 1.94, 10.81], [7.56, 2.98, 8.91], [5.6, 2.08, 3.0], [2.62, 6.85, 10.4], [0.46, 4.88, 8.02], [0.68, 6.9, 2.24], [8.76, 5.97, 3.14], [4.3, 3.25, 0.61], [8.87, 1.6, 1.03], [7.36, 10.09, 3.19], [3.96, 3.28, 8.35], [2.89, 10.94, 9.28]], "Pt": [[9.86, 7.18, 10.23], [2.06, 10.09, 0.42], [4.45, 5.49, 0.09], [6.61, 8.58, 9.7], [7.85, 5.88, 1.01], [7.96, 7.18, 4.98], [9.57, 9.94, 3.91], [2.47, 4.81, 9.26], [10.62, 1.18, 9.04], [10.98, 5.44, 5.79], [0.5, 7.19, 7.88], [0.52, 9.17, 5.71], [6.0, 1.33, 0.68], [10.62, 8.8, 1.36], [9.1, 4.74, 8.77], [8.65, 3.64, 3.01]]}}, "density": {"method": "The volume that VASP's r²SCAN gave after the learned potential's quench.", "known_error": "Against 31 measured amorphous metals it was 3% high on average, and its root-mean-square error in a change was 9%.", "g_per_cm3": 11.8}, "resistivity": {"method": "Calculated by the Kubo–Greenwood formula, in r²SCAN without spin, by our plane-wave PAW DFT code, at 500 eV on a shifted 3×3×3 mesh. The formula's delta function is broadened to a half-width of 0.1 eV at 1/e of its height. The conductivity is averaged over the axes. The structure is VASP's relaxed one, with no thermal motion, so the temperature enters only by the Fermi function. Spin–orbit coupling, localisation beyond the cell, and a real sample's impurities, voids and surfaces are left out.", "known_error": "It narrowly missed our bar on 93 measured amorphous metals with under 40% of Mn, Fe and Co. It was about 10% low on average, and the root-mean-square error of the logarithm was 26% (32% among films), against 53% for one constant. By a split made afterwards, the 71 that are based on transition metals give 21% against 28%, with 83% of clearly different pairs in the right order, where our bar is 85%. All ten that measure over 300 µΩ cm came out at 0.4 to 0.7 of that. Only one of the 93 held nitrogen, and none was a boride or phosphide of an early transition metal.", "at_300_k_microohm_cm": 205.0, "at_other_broadenings_microohm_cm": {"0.05 eV": 239.0, "0.2 eV": 180.0, "0.4 eV": 167.0}, "notes_on_the_results": {"cautions": ["The ten checked alloys that were calculated at over 200 µΩ cm came out at 0.5 to 1.4 of their measured values, and mostly too low."]}}, "density_of_states": {"method": "Our sums over the same levels, in r²SCAN without spin, by our plane-wave PAW DFT code, each broadened by exp(−x²/s²) with s = 0.15 eV, and counting both spins.", "known_error": "It wasn't checked against measurements. A measured Sommerfeld coefficient is larger than the bare one, by the electrons' coupling to vibrations and spins.", "at_the_fermi_level_per_ev_and_atom": 0.4}, "run_times": ["r²SCAN ground state and Kubo–Greenwood sums in our DFT code (100 atoms): 250 s on 16 vCPUs (AMD EPYC)."]}